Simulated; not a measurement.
{"formula": "HgCd3Se4", "space_group": "Pmn2_1", "property": "point defect", "of": {"defect": "Se vacancy", "site": ["Se", "2a", 0, 0.8311, 0.1261]}, "method": {"name": "HSE06 supercell at one k-point, with the atoms held where r²SCAN+rVV10 left them after a search in PBEsol, and corrected for its size", "program": "VASP 6.6.1, with our DFT code for the band gap and the permittivities, and pydefect 0.10.1 for the correction", "known_error": "Seven anion vacancies' levels were 0.5 eV from measured ones on average."}, "notes": ["Only the nearest neighbours are listed, so longer bonds may be left out.", "The remaining notes are on the crystal's structure and ground state.", "Without spin–orbit coupling, a narrow gap in r²SCAN+rVV10 of a compound of Sb, Te, Hg or Tl can be too wide as well as too narrow.", "With spin–orbit coupling a gap in r²SCAN+rVV10 is usually too narrow, so it needn't be nearer the real one than the gap without."], "caution": "Some of these results are doubtful; see the notes after them.", "structure": {"cell": {"a": 8.643, "b": 7.488, "c": 7.061}, "sites": [["Hg", "2a", 0, 0.1661, 0], ["Cd", "2a", 0, 0.8335, 0.5008], ["Cd", "4b", 0.25, 0.6665, 0.0006], ["Se", "2a", 0, 0.1665, 0.6222], ["Se", "2a", 0, 0.8311, 0.1261], ["Se", "4b", 0.2485, 0.6658, 0.626]], "relaxed_in": "r²SCAN+rVV10", "starting_structure": "a calculated one from the Alexandria database"}, "values": {"host_band_gap_eV": 1.14, "stable_charges": [2, 0], "further_charges_may_be_stable": true, "transition_levels": [{"charges": "+2/0", "above_valence_band_eV": 0.87, "below_conduction_band_eV": 0.27}]}, "ground_state": {"method": "r²SCAN+rVV10", "program": "our DFT code", "energy_above_hull_meV_per_atom": 11, "magnetic_order": "none"}, "notes_on_the_results": {"notes": ["Charges from +2 to 0 were calculated, in a supercell of 48 atoms whose images lie 10.3 Å apart. There, at one mean-value k-point, away from Γ, VASP relaxed ten defect structures with PBEsol, and then, with r²SCAN+rVV10, the best at each charge that the defect held. A relaxation stops, often at its first step in the second functional, once it is predicted to gain under 4 meV more in the first or 8 meV in the second, and that gain is counted. One that runs out of steps may have up to 50 meV left. The size correction (after Kumagai and Oba) uses a static permittivity of 11.6 to 12.4 by axis. Of three sites it is on the one that is lowest at a charge of +2, by 0.01 and 0.05 eV in PBEsol. Its other charges were started only there, and on another site its levels may differ.", "VASP then ran HSE06 on two of the defect's structures and on the perfect cell, with the atoms held. Those are the states that were stable in r²SCAN or might become so, and the hybrid hasn't tested any other charge. The valence-band top is the perfect cell's highest level, moved by r²SCAN's step from its k-point to the true top, and the gap of 1.1 eV is HSE06's by our DFT code. These values leave out spin–orbit coupling, which narrows the ground state's gap by 0.11 eV.", "As the Fermi level rises through the gap, the defect's charge goes from +2 to 0. (+2/0) lies 0.87 eV above the valence-band top and 0.27 eV below the conduction-band bottom. It takes more than one electron at once (negative U), and there the charge +1 lies 0.23 eV higher by a hydrogen-like estimate. No negative state was found to be stable in the gap.", "Counting from the valence-band top, the study from r²SCAN+rVV10's energies, in the same gap, has (+2/0) at 0.57 eV.", "At a charge of +2, its 3 nearest Cd (at first 2.64 Å away) move about 0.65 Å outwards, and its nearest Hg (at first 2.66 Å away) moves about 0.65 Å outwards. At a charge of 0, one Hg atom nearby moves 1.4 Å towards the site, and then has 2 Cd at 2.93 to 3.05 Å and 3 Se at 3.09 Å.", "No run was made at a negative charge, since the search stops where PBEsol shows no level of the defect's own for more electrons, so such a state isn't ruled out.", "Another form of this crystal is 1 meV per atom lower, so this one may be unstable to a distortion that this supercell can't hold.", "The remaining notes are on the crystal's structure and ground state.", "The ground state's band edges weren't searched for again with spin–orbit coupling, so its gap with that may be too wide."]}, "run_times": {"this_property": ["Our DFT code, r²SCAN single point, 2 runs (16 atoms): 14 s (24 k-points) and 29 s (96 k-points) on 4 vCPUs (AMD EPYC).", "Our DFT code, r²SCAN single point with band energies (16 atoms, 54 k-points, bands at 90 k-points): 44 s on 16 vCPUs (AMD EPYC).", "Our DFT code, r²SCAN single point with band energies (16 atoms, 54 k-points, bands at 4 k-points): 20 s on 4 vCPUs (AMD EPYC).", "Our DFT code, HSE06 single point (16 atoms, 36 k-points): 2.6 min on 32 vCPUs (AMD EPYC).", "Our DFT code, r²SCAN single point with band energies (16 atoms, 54 k-points, bands at 4 k-points): 40 s on 4 vCPUs (AMD EPYC).", "Our DFT code, r²SCAN DFPT Γ-point phonons, permittivity and Born charges with their ground state (16 atoms, 96 k-points, further k-points of its own for the field's response): 5.3 min on 16 vCPUs (AMD EPYC).", "pydefect, finite-size charge corrections, 10 runs: 2 to 3 s each on 4 vCPUs, summing to 22 s.", "Its runs, timed or not, include those on the perfect crystal, and the semilocal search for the defect's structures."]}}